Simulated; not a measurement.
{"fragment": "MoCl4", "formula": "MoCl4", "covered_by": "Si*, 6 in the cell, or 5.4 a nm²", "face": "Mo(321)", "about": "Part of a network of reactions for the thermal atomic layer deposition of Mo on itself. The slab was cut from the crystal at rev-vdW-DF2's lattice (a = 3.149 Å), and is 8.2 Å thick, with its lowest 45% of atoms held. It has narrow (110) terraces, between close-packed steps. In rev-vdW-DF2's tests of this slab with Cl, CO and an adatom, a finer k-mesh than the energies' moved an energy of adsorption by up to 0.02 eV (0.9%), a wider cell (where the site was the same) by 0.010 eV (0.5%), and more held layers by 0.007 eV (0.4%), where the percentages are of those energies' mean size.", "method": "Plane-wave PAW DFT in our DFT code. rev-vdW-DF2 made the structures and vibrations, from starts that learned potentials proposed, and r²SCAN+rVV10, optB88-vdW and RPBE are single points on those structures. optB88-vdW is close kin to rev-vdW-DF2, so their agreement shows little. RPBE has no dispersion, so it binds large fragments too weakly, to the slab and to each other. A star marks what is adsorbed. Energies are electronic, with no zero-point energy unless they say so. PET-MAD ran with D3 dispersion. The slab is Mo66, with its lowest 30 atoms held, in a cell of 1.11 nm² by 25 Å, with a dipole correction. Its k-mesh is 2×2 shifted for structures and 3×3 for energies, which are extrapolated from a Gaussian smearing of 0.2 eV. Each energy had a search for lower electronic states. rev-vdW-DF2's also tested for a magnet, and the other methods have spin only where it found one. In a bond or a structure the slab's atoms are marked (s) and the layer's (l), and z is from the slab's highest atom under the layer alone. Atoms count as bonded within 1.22 times the sum of their covalent radii plus 0.1 Å, and hollows of different stacking aren't told apart. Wavenumbers are with the slab held still, so by the reduced mass the stretch of a bond to one of its atoms is too low, by up to about half where that atom is much the lighter. The layer is held still too, so the stretch of a heavy atom's bond to one of its light atoms can be several times too low. The layer serves as the surface. Its atoms stay near their places in the lowest arrangement found in which all touch the slab, and none of the slab's moves by over about 1.8 Å. Each energy is taken against that layer alone. Whatever the equation names is added to the whole layer. Whether such a layer would form, or last at a process's temperature, isn't tested here.", "the_layer_alone_in_rev-vdW-DF2": {"copies_by_their_bonds": {"Si to 6 Mo": 6}, "contacts_of_bonding_length_between_copies": {"Si–Si": 6}}, "known_errors": ["Against 9 binding energies of H, O and small molecules on Ru, Rh and Ir, derived from measurements, the mean absolute error was 0.33 eV (29% of the mean size) in rev-vdW-DF2, 0.49 (43%) in r²SCAN+rVV10, 0.33 (29%) in optB88-vdW and 0.29 (25%) in RPBE. In rev-vdW-DF2, all of them were too strong. RPBE's error is mostly that of NH₃ and two alkanes, which it binds too weakly or not at all. In rev-vdW-DF2, 7 differences between them of over 0.2 eV (0.61 on average) were 25% off, and 100% had the right sign. So rev-vdW-DF2 missed our pass mark (0.2 eV and 25%, with differences under 50% off and 85% right in sign). Trends between faces are barely tested. No measured case had a halogen, a precursor or a large ligand, or was on Mo or a compound.", "In all 26 whole reactions that were checked against tabulated enthalpies (of metal halides, carbonyls and RuO₄), all four methods put the way from the gaseous precursor to the film too far uphill, by a mean 1.6 to 1.9 eV a molecule (47% to 57% of the mean size). Their spread doesn't show this error, and how it's shared among the steps is unknown.", "That check is of clean faces. Among spectators only two values were checked, water's binding among O on Ru and CO's barrier to burning among O on Rh (with 0.44 of a layer, against the measured 0.5), and the mean absolute error was 0.18 eV (20% of the mean size) in rev-vdW-DF2, 0.33 (37%) in r²SCAN+rVV10, 0.18 (21%) in optB88-vdW and 0.27 (30%) in RPBE. These are too few for a pass.", "A lower arrangement may exist. A fragment that is no step's reactant has seldom had such a start.", "Of 161 random states and tops on covered faces, a search twice as long from another seed found one lower by over 0.1 eV for 29 (18%), by 1.12 eV at most, and only a higher one for 25. It found one for 1 of the 2 that had none.", "In 14 random cases with no spin in the narrower cells, VASP's r²SCAN+rVV10 gave the saddles' heights over their two ends within 0.008 eV of this program's on average (1.0% of their mean size), and 0.04 eV at worst."], "search": "The learned potential PET-MAD relaxed 112 starts, and then 96 changes to the lowest. The starts brought the free molecule down onto the layer, and as that could bond its centre to the surface, 72 more were docked. Another learned potential relaxed the lowest again, with more starts. DFT relaxed 5 of the proposed structures.", "reaction": "MoCl4(g) → MoCl4*", "its_energy_eV": {"covered": {"rev-vdW-DF2": -3.82, "r²SCAN+rVV10": -3.73, "optB88-vdW": -3.7, "RPBE": -1.88, "range": "1.94 eV, 59% of their mean size (0.12 eV without RPBE)", "signs": "agree"}, "clean": {"rev-vdW-DF2": -5.97, "r²SCAN+rVV10": -6.21, "optB88-vdW": -5.9, "RPBE": -3.86}}, "rise_from_the_clean_face_eV": {"rev-vdW-DF2": 2.15, "r²SCAN+rVV10": 2.48, "optB88-vdW": 2.2, "RPBE": 1.98, "range": "0.50 eV, 23% of their mean size (0.33 eV without RPBE)", "signs": "agree"}, "in_rev-vdW-DF2": {"bonded": "Mo to 4 Mo and 1 Si; Cl to 1 Si; Cl to 1 Mo; Cl to 2 Mo", "bonded_on_the_clean_face": "Mo to 4 Mo; Cl to 2 Mo (×3); Cl to 1 Mo", "bonds_to_the_slab_Å": {"Mo1–Si(l)": [2.52], "Mo1–Mo(s)": [2.79, 2.93, 2.98, 3.39], "Cl2–Si(l)": [2.21], "Cl4–Mo(s)": [2.46], "Cl5–Mo(s)": [2.47, 2.69]}, "own_bonds_Å": {"Mo1–Cl2": 2.64, "Mo1–Cl3": 2.37, "Mo1–Cl4": 2.5, "Mo1–Cl5": 2.49}, "bader_charge_e": -1.33, "bader_charges_e": {"Mo1": 0.92, "Cl2": -0.64, "Cl3": -0.52, "Cl4": -0.55, "Cl5": -0.54}, "work_function_eV": {"the_layer_alone": 4.76, "with_it": 5.33}, "structure_Å": "Mo1 0.00 0.00 1.82; Cl2 -2.43 0.25 2.82; Cl3 0.13 -1.59 3.57; Cl4 -0.12 2.38 2.57; Cl5 2.46 -0.08 2.15; Mo(s) -1.01 0.61 -0.71; Mo(s) 0.98 -1.26 -0.70; Mo(s) 0.05 2.97 0.19; Mo(s) 2.03 1.19 0.08; Si(l) -1.16 -1.95 0.72; Si(l) -3.15 -0.05 0.75; Mo(s) 4.03 -0.67 0.05"}, "doubts": ["Some of these results are doubtful; see the notes after them."], "notes_on_the_results": {"doubts": ["On PET-MAD 25 of 112 starts of MoCl4* broke up, so it may split as it lands. Its state is only the lowest that stayed whole.", "In rev-vdW-DF2 1 of 5 starts of MoCl4* on the clean face didn't stay as they were. The lowest of those became MoCl2* + 2 Cl*, 1.58 eV below the given state, which may be short-lived.", "On PET-MAD 82 of 112 starts of MoCl4* on the clean face broke up, so it may split as it lands. Its state is only the lowest that stayed whole."]}, "run_times": ["a search for a fragment's layers with the learned potential PET-MAD (92 atoms): 1,812 s on 16 vCPUs (AMD EPYC).", "anneals by molecular dynamics, and relaxations with a learned potential, and not DFT (72 atoms): 118 s on one shared H100.", "relaxations with a learned potential, and not DFT, 2 runs (72 to 77 atoms): 1 to 32 s each on one shared H100.", "rev-vdW-DF2 relaxation of a slab in our DFT code, 8 runs (72 to 77 atoms): 66 to 384 s each on 16 vCPUs (AMD EPYC, Intel Xeon).", "rev-vdW-DF2 single point on a slab in our DFT code, with a search for lower electronic states, 3 runs (72 to 77 atoms): 23 to 434 s each on 16 vCPUs (AMD EPYC).", "a search for a fragment's poses with the learned potential PET-MAD (77 atoms): 863 s on 16 vCPUs (AMD EPYC).", "r²SCAN+rVV10 single point on a slab in our DFT code, with a search for lower electronic states, 2 runs (72 to 77 atoms): 175 to 201 s each on 16 vCPUs (AMD EPYC).", "optB88-vdW single point on a slab in our DFT code, with a search for lower electronic states, 2 runs (72 to 77 atoms): 59 to 79 s each on 16 vCPUs (Intel Xeon).", "RPBE single point on a slab in our DFT code, with a search for lower electronic states, 2 runs (72 to 77 atoms): 57 to 60 s each on 16 vCPUs (AMD EPYC, Intel Xeon).", "rev-vdW-DF2 force constants of an adsorbate by finite differences in our DFT code (77 atoms): 708 s on 16 vCPUs (Intel Xeon)."]}